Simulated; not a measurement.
{"formula": "Na2Au2UTe4", "space_group": "C2/m", "property": "orbital make-up of the electronic states", "method": {"name": "r²SCAN+rVV10, with Löwdin's projections of the states", "program": "our DFT code", "known_error": "In our tests on 61 crystals, our DFT code and VASP agreed within 0.05 eV on a centre and 1 point on a share nine times in ten, but another choice of orbitals often changes a share by 10 to 60% of itself, and typically moves a centre by 0.1 eV, or by 0.3 for an early metal's d and 0.7 for a metal's p."}, "notes": ["Our DFT code projects the states on free atoms' orbitals, made orthogonal by Löwdin's method, and our own script averages over energy, so counts and shares are approximate.", "A shell's centre is the mean energy of the middle 80% of its filled states, over all its element's atoms, and its marks are the means around their 10% and 90% points. Its count includes its share of the bonds, so a formally empty shell has one too.", "Energies are from the valence-band top, and states are counted down to −12 eV, or −17 for U 6d, Te 5s and Te 5p. A shell may have gaps between its marks, so its centre is a mean and needn't be a level. Weight in a distant band can pull a mark far out, and the centre too.", "In reality the 5f states of U are much changed by spin–orbit coupling and by correlation, which are left out, so their figures are only a rough guide.", "The shares of the highest filled and the lowest empty state are means over any states that are degenerate with them. Those within 0.3 eV can differ, since a flatter band nearby can outweigh that state.", "The rest of the states lies in shells that aren't named, such as most elements' outer s, or in no orbital, as between the atoms. Most metals' empty p shells aren't projected on, so their neighbours' counts and shares take in part of that weight.", "The d shell of U is wide enough to take in part of the neighbours' states, so its weight in the filled states can be too high.", "These states are calculated without spin–orbit coupling, which would split Au 5d and Te 5p.", "The remaining notes are on the crystal's structure and ground state.", "A partly filled 5f shell has several states in r²SCAN, and a calculation can end in one that is up to 0.1 eV per atom above the lowest, with another gap and another ranking of the magnetic orders.", "The ground state's moments on uranium are the spins alone, without the orbital moments that spin–orbit coupling brings. The real moments on uranium, and their order, may be quite different, or they may vanish.", "Spin–orbit coupling, which is left out, splits the 5f bands of uranium, and may change the band gap markedly.", "Without spin–orbit coupling, a narrow gap in r²SCAN+rVV10 of a compound of Sb, Te, Hg or Tl can be too wide as well as too narrow.", "r²SCAN+rVV10 can choose the wrong magnetic order, or give one to a crystal that really has none."], "structure": {"cell": {"a": 15.673, "b": 4.345, "c": 8.185, "beta": 116.12}, "sites": [["Na", "4i", 0.1247, 0, 0.6098], ["Au", "4i", 0.3175, 0, 0.0041], ["U", "2a", 0, 0, 0], ["Te", "4i", 0.2142, 0, 0.2358], ["Te", "4i", 0.4975, 0, 0.7305]], "relaxed_in": "r²SCAN+rVV10", "starting_structure": "a calculated one from the Alexandria database"}, "values": {"filled_shells": {"Au 5d": {"electrons_per_atom": 9.8, "centre_eV": -4.44, "lower_mark_eV": -5.5, "upper_mark_eV": -2.3}, "U 6d": {"electrons_per_atom": 2.6, "centre_eV": null, "lower_mark_eV": null, "upper_mark_eV": -1.6}, "U 5f": {"electrons_per_atom": 3.0, "centre_eV": -0.94, "lower_mark_eV": -2.2, "upper_mark_eV": -0.5}, "Te 5s": {"electrons_per_atom": 1.8, "centre_eV": -11.5, "lower_mark_eV": -12.0, "upper_mark_eV": -8.4}, "Te 5p": {"electrons_per_atom": 4.5, "centre_eV": -2.93, "lower_mark_eV": -5.3, "upper_mark_eV": -1.1}}, "shares_within_0.3_eV_of_the_valence_band_top_percent": {"Te 5p": 52, "U 5f": 28, "Au 5d": 15, "U 6d": 3, "the rest": 2}, "shares_within_0.3_eV_of_the_conduction_band_bottom_percent": {"U 5f": 74, "Te 5p": 18, "Au 5d": 2, "U 6d": 1, "Te 5s": 1, "the rest": 4}, "shares_of_the_highest_filled_state_percent": {"Te 5p": 53, "U 5f": 31, "Au 5d": 15, "the rest": 1}, "shares_of_the_lowest_empty_state_percent": {"U 5f": 68, "Te 5p": 18, "U 6d": 4, "Au 5d": 2, "Te 5s": 2, "the rest": 6}}, "ground_state": {"method": "r²SCAN+rVV10", "program": "our DFT code", "energy_above_hull_meV_per_atom": 42, "magnetic_order": "antiferromagnetic", "kind_of_order_is_decided_in_this_method": false}, "notes_on_the_results": {"notes": ["Part of U 6d lies far down, among the s bands, which pull its lower mark down to −11.0 eV, and can pull its centre too, which comes out at −3.97 eV, so neither is given as a value.", "The remaining notes are on the crystal's structure and ground state.", "Against the structure on which the magnetic orders were first compared, the lowest one's relaxation shifts atoms by up to 0.05 Å."]}, "run_times": {"this_property": ["Our DFT code, r²SCAN+rVV10 single point with density of states (18 atoms, 108 k-points, 2,023-point k-mesh for the density of states, spin-polarised): 13 min on 16 vCPUs (Intel Xeon)."]}}